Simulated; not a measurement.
{"formula": "C17H9F4N", "space_group": "P-1", "property": "effective masses", "method": {"name": "r²SCAN+rVV10 without spin–orbit coupling or phonons, as the bare bands' conductivity masses, averaged over each edge's carriers at 300 K", "program": "The DFT code and BoltzTraP2 26.3.1"}, "notes": ["A carrier's mass is the harmonic mean over directions.", "The distance to the next band is the least at one k-point, among the states within 0.1 eV of the edge.", "A density-of-states mass gives the effective density of states at 300 K, and can lie under the conductivity mass where a band isn't parabolic.", "Values are capped at 50 mₑ. A heavier mass is only rough, and the interpolation's noise can make it far too light.", "Coordinates of k are in the reciprocal axes of the conventional cell.", "The remaining notes are on the crystal's structure and ground state.", "In a crystal of molecules, the gap in r²SCAN+rVV10 was typically 35 to 45% narrower than by G₀W₀ in our tests."], "values": {"electron_mass_mₑ": 16, "electron_masses_by_direction_mₑ": {"at 3° from b": 7.1, "at 25° from [101]": 32, "at 21° from [10−1]": 49}, "electron_density_of_states_mass_mₑ": 10, "effective_density_of_conduction_states_at_300_K_per_cm3": 8.4e+20, "conduction_bottom_at": "zone-boundary point k = (0.5, 0, −0.5)", "distance_to_the_next_conduction_band_eV": 0.0, "hole_mass_mₑ": 4.8, "hole_masses_by_direction_mₑ": {"along b": 1.7, "at 9° from the normal to the bc plane": "over 50", "at 9° from c": "over 50"}, "hole_density_of_states_mass_mₑ": 6.3, "effective_density_of_valence_states_at_300_K_per_cm3": 3.9e+20, "valence_top_at": "zone-boundary point k = (0, 0, 0.5)", "distance_to_the_next_valence_band_eV": 0.26}, "structure": {"cell": {"a": 5.954, "b": 7.209, "c": 14.386, "alpha": 91.32, "beta": 101.6, "gamma": 93.45}, "sites": [["C", "2i", 0.0189, 0.276, 0.2494], ["C", "2i", 0.0017, 0.2065, 0.7752], ["C", "2i", 0.0521, 0.7353, 0.8487], ["C", "2i", 0.0615, 0.76, 0.5875], ["C", "2i", 0.0742, 0.2634, 0.6117], ["C", "2i", 0.0793, 0.2159, 0.8726], ["C", "2i", 0.1441, 0.6884, 0.433], ["C", "2i", 0.1341, 0.7733, 0.6916], ["C", "2i", 0.1568, 0.1919, 0.4577], ["C", "2i", 0.1437, 0.2743, 0.7157], ["C", "2i", 0.2101, 0.6993, 0.531], ["C", "2i", 0.2245, 0.204, 0.5556], ["C", "2i", 0.2768, 0.7977, 0.8896], ["C", "2i", 0.3577, 0.3521, 0.7625], ["C", "2i", 0.3596, 0.8354, 0.7339], ["C", "2i", 0.4167, 0.3567, 0.8606], ["C", "2i", 0.4304, 0.8481, 0.832], ["H", "2i", 0.0675, 0.3053, 0.1065], ["H", "2i", 0.1935, 0.3269, 0.2807], ["H", "2i", 0.2601, 0.6372, 0.3908], ["H", "2i", 0.2718, 0.1383, 0.4155], ["H", "2i", 0.3327, 0.8066, 0.966], ["H", "2i", 0.3771, 0.6547, 0.5644], ["H", "2i", 0.3927, 0.162, 0.589], ["H", "2i", 0.3949, 0.1019, 0.1365], ["H", "2i", 0.4791, 0.8772, 0.6894], ["N", "2i", 0.2816, 0.2893, 0.9148], ["F", "2i", 0.0567, 0.855, 0.0722], ["F", "2i", 0.2074, 0.8742, 0.2609], ["F", "2i", 0.3778, 0.5677, 0.097], ["F", "2i", 0.4932, 0.5726, 0.2867]], "relaxed_in": "r²SCAN+rVV10", "starting_structure": "a measured one from the Crystallography Open Database"}, "ground_state": {"method": "r²SCAN+rVV10", "program": "dft", "energy_above_hull_meV_per_atom": 307, "magnetic_order": "none"}, "notes_on_the_results": {"notes": ["Holes, whose edge lies at the zone-boundary point k = (0, 0, 0.5): 1.66 mₑ along b, 63 at 9° from the normal to the bc plane and 100 at 9° from c, with a harmonic mean of 4.78. Their density-of-states mass, with all bands and valleys, is 6.27 mₑ. At the edge's own wavevector, the next band lies 0.38 eV lower. Among the states within 0.1 eV of the edge, that vertical distance falls to about 0.26 eV.", "The remaining notes are on the crystal's structure and ground state.", "Its volume ends 8% smaller than in the measured structure from which it began. The calculation leaves out thermal and zero-point expansion."], "on_the_method": {"known_error": "We have no test on crystals of molecules or on bands as narrow as its electrons' and holes', whose masses depend strongly on the functional, and whose real carriers often hop as small polarons."}}, "run_times": {"this_property": ["r²SCAN+rVV10 single point with band energies, 6 runs (62 atoms, 24 k-points): from 7 s (bands at 1 k-point) to 50 s (bands at 102 k-points) on 16 vCPUs, summing to 3.1 min.", "BoltzTraP2, band interpolation and Boltzmann transport (62 atoms, 4 bands, 413 irreducible k-points): 4 s on 4 vCPUs (AMD EPYC).", "Together these used 50 vCPU-minutes."]}}